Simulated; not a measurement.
{"formula": "MgAgAuIn", "space_group": "F-43m", "property": "orbital make-up of the electronic states", "method": {"name": "r²SCAN, with Löwdin's projections of the states", "program": "our DFT code", "known_error": "In our tests on 61 crystals, our DFT code and VASP agreed within 0.05 eV on a centre and 1 point on a share nine times in ten, but another choice of orbitals often changes a share by 10 to 60% of itself, and typically moves a centre by 0.1 eV, or by 0.3 for an early metal's d and 0.7 for a metal's p."}, "notes": ["Our DFT code projects the states on free atoms' orbitals, made orthogonal by Löwdin's method, and our own script averages over energy, so counts and shares are approximate.", "A shell's centre is the mean energy of the middle 80% of its filled states, over all its element's atoms, and its marks are the means around their 10% and 90% points. Its count includes its share of the bonds, so a formally empty shell has one too.", "Energies are from the Fermi level, and states are counted down to −12 eV, or −17 for In 5s and In 5p. A shell may have gaps between its marks, so its centre is a mean and needn't be a level. Weight in a distant band can pull a mark far out, and the centre too.", "Densities of states are of both spins, and are converged to about 5%, except beside narrow peaks and in dips. Those at the Fermi level are averaged over about 0.1 eV, so beside a steep edge they take in its tail.", "The rest of the states lies in shells that aren't named, such as most elements' outer s, or in no orbital, as between the atoms. Most metals' empty p shells aren't projected on, so their neighbours' counts and shares take in part of that weight.", "These states are calculated without spin–orbit coupling, which would split Au 5d and In 5p."], "structure": {"cell": {"a": 6.674}, "sites": [["Mg", "4a", 0, 0, 0], ["Ag", "4c", 0.25, 0.25, 0.25], ["Au", "4d", 0.75, 0.75, 0.75], ["In", "4b", 0.5, 0.5, 0.5]], "relaxed_in": "r²SCAN", "starting_structure": "a calculated one from the Alexandria database"}, "values": {"filled_shells": {"Ag 4d": {"electrons_per_atom": 9.8, "centre_eV": -5.67, "lower_mark_eV": -6.5, "upper_mark_eV": -4.6}, "Au 5d": {"electrons_per_atom": 9.7, "centre_eV": -5.29, "lower_mark_eV": -6.3, "upper_mark_eV": -4.2}, "In 5s": {"electrons_per_atom": 1.4, "centre_eV": -6.37, "lower_mark_eV": -8.9, "upper_mark_eV": -1.5}, "In 5p": {"electrons_per_atom": 3.0, "centre_eV": -3.52, "lower_mark_eV": -7.0, "upper_mark_eV": -0.7}}, "states_at_the_fermi_level_per_eV_per_atom": 0.22, "mean_states_per_eV_per_atom_in_ranges_from_the_fermi_level": {"−1.5 to 0 eV": 0.25, "−0.3 to 0 eV": 0.22, "0 to 0.3 eV": 0.22, "0 to 1.5 eV": 0.25}, "shares_at_the_fermi_level_percent": {"In 5p": 47, "In 5s": 8, "Au 5d": 6, "Ag 4d": 4, "the rest": 35}, "states_at_the_fermi_level_per_eV_per_atom_of_its_element": {"Ag 4d": 0.031, "Au 5d": 0.054, "In 5s": 0.071, "In 5p": 0.41}}, "ground_state": {"method": "r²SCAN", "program": "our DFT code", "energy_above_hull_meV_per_atom": 48, "magnetic_order": "none"}, "notes_on_the_results": {"notes": ["Within 1.5 eV of the Fermi level the density of states, per eV and atom and averaged over about 0.1 eV, is highest (0.30) at the lower end of that range. Within 1.5 eV of the Fermi level it is lowest (0.21) at −0.10 eV."]}, "run_times": {"this_property": ["Our DFT code, r²SCAN single point with density of states (4 atoms, 9×9×9 k-mesh, 17×17×17 k-mesh for the density of states): 17 s on 4 vCPUs (AMD EPYC)."]}}